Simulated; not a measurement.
{"formula": "CaBrCl", "space_group": "P3m1", "property": "spin–orbit splittings at the band edges", "method": {"name": "r²SCAN with spin–orbit coupling", "program": "dft", "known_error": "In our tests on 11 semiconductors with no atom heavier than tellurium, r²SCAN's split-off energies were typically 5% under the measured ones (in Carrier and Wei, arXiv:cond-mat/0403409), while its gaps are usually too narrow, and its spin splittings have had only one test against measurement (Sakano et al., arXiv:1205.3005)."}, "notes": ["The bands, and so the gap, were made self-consistent with spin–orbit coupling, with no atom moved.", "Coordinates of k are in the reciprocal axes of the conventional cell.", "The remaining notes are on the crystal's structure and ground state.", "The gap of a halide in r²SCAN+rVV10 is typically 25 to 35% too narrow, by our tests."], "values": {"r²SCAN_gap_without_the_coupling_eV": 5.36, "r²SCAN_gap_with_the_coupling_eV": 5.27, "valence_top_at": "near k = (0.03, 0, 0)", "conduction_bottom_at": "M", "valence_split_off_energy_eV": 0.43, "valence_spin_splitting_meV": 18, "valence_spin_splitting_coefficient_α_eV_Å": 0.2, "conduction_spin_splitting_meV": 0, "conduction_spin_splitting_coefficient_α_eV_Å": "under 0.05"}, "structure": {"cell": {"a": 4.149, "c": 5.992}, "sites": [["Ca", "1a", 0, 0, 0], ["Br", "1b", "1/3", "2/3", 0.2697], ["Cl", "1c", "2/3", "1/3", 0.7762]], "relaxed_in": "r²SCAN+rVV10", "starting_structure": "a calculated one from the Alexandria database"}, "ground_state": {"method": "r²SCAN+rVV10", "program": "dft", "energy_above_hull_meV_per_atom": 19, "magnetic_order": "none"}, "notes_on_the_results": {"notes": ["Without the coupling, the valence edge at Γ has three levels within 190 meV. With it, the second pair of levels there lies 120 meV lower than the first, and the third 510 meV lower. That fits one threefold level which the crystal field has split, with a split-off energy of 426 meV, though the levels' orbitals weren't examined.", "Without the coupling, the conduction edge isn't a threefold level that lies clear of the other bands, so it gets no split-off energy.", "Spins at the valence edge: the band's two branches lie 18 meV apart. The edge lies 0.049 Å⁻¹ from Γ, where time reversal makes them meet, and 5.3 meV higher than the band there. Near Γ they part by 2αk, with a linear coefficient α of 0.20 eV Å across [0 0 1] and next to nothing along it. The spins circle round the point at right angles to k, in Rashba's pattern. Their component along any one axis makes up at most 50% of their squared length, with each direction of k weighted by its splitting squared. Rashba's pattern makes up 100% of the spins' squared length, with the same weights.", "Spins at the conduction edge: the band's two branches lie within 1 meV of each other. Near M they have no splitting that is linear in k, or one with a coefficient under 0.05 eV Å. The fit gives about 0.028, which is too small to be resolved here."]}, "run_times": {"this_property": ["r²SCAN single point, 2 runs (3 atoms): 4 s (144 k-points) and 7 s (486 k-points) on 4 vCPUs (Intel Xeon).", "r²SCAN single point with band energies, 2 runs (3 atoms, 144 k-points): 5 s (bands at 11 k-points) and 7 s (bands at 104 k-points) on 4 vCPUs (Intel Xeon).", "r²SCAN+SOC single point with band energies (3 atoms, 144 k-points, with a search for the band edges over many further k-points): 14 s on 4 vCPUs (Intel Xeon).", "Together these used 2.5 vCPU-minutes."]}}